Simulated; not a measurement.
{"formula": "PuSbTe", "space_group": "P4/nmm", "property": "surface energy and work function", "of": {"face": "(0 0 1)", "termination": "Te, with Pu at 0.82 Å beneath it as cut"}, "method": {"name": "r²SCAN+rVV10 on a slab", "program": "dft", "known_error": "In our r²SCAN tests on four faces of Fe and Ni, work functions were 0.25 to 1.0 eV too low, and Fe's mean surface energy matched measurement; other magnets' are untested."}, "notes": ["The slab was started in the crystal's magnetic order, and no other was tried at the face.", "Its f electrons can settle in other orbitals than the crystal's, which isn't checked directly. In our tests that moved a metal's surface energy by about 0.1 J/m², and made an oxide's far too high.", "The surface stress is rough: in our test on one face of a metal, it went from 0.8 to 1.9 N/m with the mesh and the thickness.", "The moments are sizes, for each element's outermost atoms, however deep those lie. Each is within a sphere whose radius is about 0.4 of its atom's shortest bond, so a change in that bond at the face changes the value by that alone.", "The cut breaks 10.7 Pu–Te (3.27 Å) bonds per nm², for the two new faces together.", "The slab is bare and stoichiometric. A learned potential (PET-OMat) chose its cut and starting positions, from which r²SCAN+rVV10 relaxed it. A reconstruction may have been missed, and no other thickness was tried.", "The values leave out spin–orbit coupling.", "The remaining notes are on the crystal's structure and ground state.", "A partly filled 5f shell has several states in r²SCAN, and a calculation can end in one that is up to 0.1 eV per atom above the lowest, with another gap and another ranking of the magnetic orders. In our tests, r²SCAN's volumes for metals with moments on plutonium ran from 6% too small to 10% too large.", "The ground state's moments on plutonium are the spins alone, without the orbital moments that spin–orbit coupling brings. The real moments on plutonium, and their order, may be quite different, and in many such metals they vanish.", "DFT can miss strong correlation in the 5f bands of plutonium, so the real states at the Fermi level may be quite different.", "r²SCAN+rVV10 can give a metal moments that are too large, or that the real one lacks, and can choose the wrong order."], "structure": {"origin_choice": 2, "cell": {"a": 4.324, "c": 9.202}, "sites": [["Pu", "2c", 0.25, 0.25, 0.2778], ["Sb", "2a", 0.75, 0.25, 0], ["Te", "2c", 0.25, 0.25, 0.6337]], "relaxed_in": "r²SCAN+rVV10", "starting_structure": "a calculated one from the Materials Project", "slab": {"atoms": 12, "thickness_A": 18.4, "surface_cell": {"a": 4.32, "b": 4.32, "gamma": 90.0}}}, "values": {"surface_energy_J_per_m2": 0.52, "work_function_eV": 4.88, "tensile_surface_stress_averaged_over_directions_N_per_m": 1.6, "outer_atoms_move_out_from_slab_middle_A": {"Te": 0.08}, "moment_within_spheres_of_topmost_atoms_μB": {"Pu": 5.01}, "their_moment_within_spheres_in_the_crystal_μB": {"Pu": 4.97}}, "ground_state": {"method": "r²SCAN+rVV10", "program": "dft", "energy_above_hull_meV_per_atom": 0, "magnetic_order": "antiferromagnetic"}, "run_times": {"this_property": ["The learned potential PET-OMat, first guess at the structure, which DFT may not use (12 atoms): 7 s on 4 vCPUs (AMD EPYC).", "The learned potential PET-OMat, screening and relaxations of candidate slabs, 3 runs (at most 96 atoms): from 46 s (1 face) to 2.6 min (12 faces) on 16 vCPUs (AMD EPYC), summing to 4.4 min.", "r²SCAN+rVV10 relaxation in a fixed cell, 3 runs (spin-polarised, cell with vacuum): from 2.0 min (12 atoms, 81 k-points, 4 steps) to 2.1 h (36 atoms, 18 k-points, 5 steps) on 16 vCPUs (Intel Xeon), summing to 2.6 h.", "r²SCAN+rVV10 relaxation in a fixed cell (36 atoms, 18 k-points, spin-polarised, cell with vacuum, 4 steps): 70 min on 32 vCPUs (Intel Xeon).", "r²SCAN+rVV10 single point, 4 runs (12 atoms, spin-polarised): from 36 s (585 k-points) to 3.7 min (663 k-points) on 16 vCPUs, summing to 7.3 min.", "r²SCAN+rVV10 single point, 3 runs (36 atoms, 39 k-points, spin-polarised, cell with vacuum): 60 min to 3.2 h each on 32 vCPUs (Intel Xeon), summing to 5.3 h.", "r²SCAN+rVV10 single point, with its SCF unconverged, 3 runs (36 atoms, 39 k-points, spin-polarised, cell with vacuum): 12 to 75 min each on 16 vCPUs, summing to 2.0 h.", "r²SCAN+rVV10 relaxation in a fixed cell, with its SCF unconverged (36 atoms, 18 k-points, spin-polarised, cell with vacuum): 30 min on 16 vCPUs (Intel Xeon).", "Together these used 289 vCPU-hours.", "These runs were for 4 cuts of its faces together."]}}